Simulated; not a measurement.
{"stack_from_the_bottom_up": "IrAl(110) | about 7.5 Cl atoms per nm² | IrAl(110)", "subject": "The electrical resistance and the adhesion of a join that holds foreign atoms, such as an etch, a precursor or the air leaves, as at the floor of a via in a chip's wiring.", "series": ["Conductors on both sides of about 7.5 Cl atoms per nm² (what changes is the conductor)", "About 7.5 foreign atoms per nm² between two crystals of IrAl(110) (what changes is their element)"], "method": {"structure": "Plane-wave PAW r²SCAN in our DFT code, at 0 K, with a smooth cutoff centred on 570 eV and no spin–orbit coupling. The slab has 105 atoms and 63 Å², with vacuum beyond it and a dipole correction. Its crystals share one plane lattice, at which each bulk was relaxed along the normal. Each lead's outer planes keep that bulk's spacing, and the upper ones move as one block. The rest was relaxed with 12 k-points in the plane and 0.2 eV of Gaussian smearing, without spin.", "search": "The learned potentials PET-MAD-XS and PET-MAD proposed forms, in 720 relaxations and short anneals. Those varied each crystal's translation and twin, the foreign atoms' places, those of a compound's unlike atoms, and the number of each lead's atoms at its face (by whole formula units), which come from or go to its bulk. 4 of 4 independent searches ended within 0.01 J/m² of PET-MAD's lowest. r²SCAN relaxed 12 forms, and the lowest that kept both leads' crystals whole is given. The faces, their orientation and the repeat were chosen, and the foreign atoms were kept at the join and from forming a gas's molecules, so their loss wasn't tried.", "resistance": "Landauer transmission at zero bias between two semi-infinite perfect crystals, from plane-wave PAW DFT in our DFT code, in r²SCAN, PBEsol, LAK (the meta-GGA of Lebeda, Aschebrock and Kümmel) and PBEsol+SOC (with spin–orbit coupling), all on one structure. The junction's potential comes from a slab of 205 atoms, with about 15 Å or more of each crystal, k-points that span 38 Å or more, a Gaussian smearing of 0.1 eV and no search for lower electronic states. Each crystal's potential comes from a bulk run of its own. The plane waves fade out smoothly around 570 eV in r²SCAN, 390 eV in PBEsol, 570 eV in LAK and 390 eV in PBEsol+SOC. The conductance per area, G, is averaged over the electrons' energies at 300 K, with the atoms at rest, and is summed over 86 inequivalent k-points in r²SCAN, on a fixed mesh of 14×12. With G₁ and G₂ the perfect crystals' ballistic conductances, the specific resistance is 1/G − (1/G₁ + 1/G₂)/2, a formula that takes the arriving electrons' directions to be randomised. 1 fΩ m² is 10⁻¹⁵ Ω m².", "adhesion": "The work of separation is the least that was found for a cut at the join, with the foreign atoms free to take any place on either face, so a fast crack may need more. The leads' atoms only relax after each such move, though that can rebuild a face. None comes from or goes to the bulk on parting, so the faces keep any vacancies of the join. The potentials relaxed 686 partings, and r²SCAN their best 8. Those came from two independent searches, whose works agreed within 0.01 J/m². They tried other places for the foreign atoms only in cuts that ran among them or within about a plane of the nearest, though then from any depth, and only relaxed the other cuts. Each half keeps the stack's plane lattice, and was shaken and relaxed by r²SCAN, with no other search for reconstructions. The energies are single points with 26 k-points and 0.15 eV of smearing, extrapolated to none, each with a search for lower electronic states, which tries other magnetic orders in r²SCAN only. PBEsol and RPBE use r²SCAN's structures, scaled evenly to their own mean volume of the two leads."}, "checks_and_errors": {"resistance": "This method missed its lab check. On sharp joins of 27 pairs of elemental metals, the main method differed from the resistances measured in cold, mostly sputtered multilayers by a factor of 1.8 on average, with 16 too high, and several off by over threefold. A magnet counted by a quarter of the sum of its two spins' resistances. Without the 4 pairs that mix most in those samples the mean factor was 1.6. Where two pairs' measurements differ by over 75%, it ordered them rightly 83% of the time. Through a layer of h-BN it was many orders of magnitude under the one measurement, whose transferred sheet may not have been in clean contact. We found no usable measurement for a conducting liner, a residue or a compound's join. As a second code, SIESTA with TBtrans repeated 88 of our smaller junctions in PBEsol, on the same structures and by the same formula. Of those, 53 had a liner or residue, and 81 were drawn at random. It gave no result on 2 more. It hadn't finished 2 more. Our DFT code's whole resistance differed from SIESTA's by a median 1.9%, and by at most 17%.", "adhesion": "Works of adhesion missed our lab check, on 12 similar pairs, nearly all with Cu. Clean cells at 0 K differed from the measurements, most of which were made hot, by 99% of their size on average (10 too high).", "our_tests_of_these_stacks": "In 12 stacks, longer leads with refined k-points moved the resistance by under 4%, but by 9% through graphene. In eight, denser k-points moved the work by under 1%. The structure is far less sure. Nearly tied forms have differed twofold in resistance. In ten such joins a repeat of 1.6 to 2 times the area, with nearly the same amount, changed the resistance by a median 11% and by up to 33%. It changed the work by a median 11% and by up to 43%, except that the weakest join's doubled. Those changes include any misses of the searches. In 12 drawn at random, a search of twice the effort from another seed ended over 0.01 J/m² lower twice and higher twice, by up to 0.09 J/m² (about 4% of a typical work). ", "limits": "A join with foreign atoms is in the lowest form that was found with the conductors' faces free to rearrange, and not as a process would leave it. Leads of one conductor are aligned or twinned, so their clean join has no ordinary grain boundary and little or no resistance, whereas two conductors' has its own. The repeat is too small for wide islands. Semilocal functionals can make an oxide or a halide conduct too well."}, "layers_in_r²SCAN": {"lower IrAl": {"crystal": "CsCl type", "surface_cells": 5, "principal_strains_in_the_plane_percent": [0.0, 0.0], "strain_along_the_normal_percent": 0.0}, "Cl": {"atoms": {"Cl": 5}, "atoms_per_nm2": 7.9, "range_of_their_heights_A": 0.36}, "upper IrAl": {"crystal": "CsCl type", "surface_cells": 5, "principal_strains_in_the_plane_percent": [0.0, 0.0], "strain_along_the_normal_percent": 0.0, "least_angle_between_its_closest_rows_and_those_of_the_crystal_below_deg": 0}, "the_conductor's_atoms_at_the_join_beyond_two_perfect_faces": 0}, "resistance": {"by_method": {"r²SCAN": {"specific_resistance_fOhm_m2": 12.0, "conductance_per_fOhm_m2": 0.06541, "perfect_crystal's_ballistic_conductance_per_fOhm_m2": 0.308, "percent_of_channels_reflected": 78.8, "change_in_the_resistance_on_every_other_k_point_percent": -0.8}, "PBEsol": {"specific_resistance_fOhm_m2": 10.1, "conductance_per_fOhm_m2": 0.07565, "perfect_crystal's_ballistic_conductance_per_fOhm_m2": 0.321, "percent_of_channels_reflected": 76.5, "change_in_the_resistance_on_every_other_k_point_percent": -0.6}, "LAK": {"specific_resistance_fOhm_m2": 15.2, "conductance_per_fOhm_m2": 0.05334, "perfect_crystal's_ballistic_conductance_per_fOhm_m2": 0.282, "percent_of_channels_reflected": 81.1, "change_in_the_resistance_on_every_other_k_point_percent": -3.5}, "PBEsol+SOC": {"specific_resistance_fOhm_m2": 10.8, "conductance_per_fOhm_m2": 0.07101, "perfect_crystal's_ballistic_conductance_per_fOhm_m2": 0.301, "percent_of_channels_reflected": 76.4, "change_in_the_resistance_on_every_other_k_point_percent": -3.0}}, "range_across_methods_as_percent_of_their_mean": 42.4, "what_it_adds_to_a_via_of_10_by_10_nm_in_r²SCAN_ohm": 120}, "adhesion": {"the weakest cut": {"work_of_separation_J_m2": {"r²SCAN": 0.24, "PBEsol": 0.36, "RPBE": -0.15}, "Cl_atoms_on_each_half": {"lower": 1, "upper": 4}, "outer_layers_of_each_relaxed_half_ending_at_its_face": {"lower": "5 Al + 5 Ir / 5 Al + 5 Ir / 1 Cl", "upper": "5 Al + 5 Ir / 5 Al + 5 Ir / 4 Cl"}, "work_functions_of_the_parted_faces_in_r²SCAN_eV": {"lower half": 5.08, "upper half": 5.4}}}, "other_low_forms": [{"r²SCAN_energy_over_the_given_form_J_m2": 0.027, "the_conductor's_atoms_at_the_join_beyond_two_perfect_faces": 2, "r²SCAN_specific_resistance_fOhm_m2": 12.2}, {"r²SCAN_energy_over_the_given_form_J_m2": 0.049, "the_conductor's_atoms_at_the_join_beyond_two_perfect_faces": 6, "r²SCAN_specific_resistance_fOhm_m2": 18.3}], "with_copper_for_comparison": {"Cu(111) | about 7.5 Cl atoms per nm² | Cu(111)": {"specific_resistance_fOhm_m2": {"r²SCAN": 3.69, "PBEsol": 2.92, "LAK": 4.34}, "work_of_separation_J_m2": {"r²SCAN": 0.26, "PBEsol": 0.26, "RPBE": -0.12}}}, "bonds_and_charges_in_r²SCAN": {"Cl": {"its_atoms": {"Cl": {"atoms": 5, "mean_bader_charge_e": -0.62}}, "their_neighbours": {"Cl-Al": {"shortest_A": 2.67, "within_2.68_A": {"for_each_atom": 0.4, "mean_A": 2.67}}, "Cl-Cl": {"shortest_A": 3.12}, "Cl-Ir": {"shortest_A": 2.5, "within_2.92_A": {"for_each_atom": 2.0, "mean_A": 2.58}}}, "the_leads'_atoms_that_it_touches_beyond_that_range": {"Al": {"atoms": 2, "mean_bader_charge_e": 2.14}, "Ir": {"atoms": 10, "mean_bader_charge_e": -2.08}}}, "the leads' deeper relaxed planes": {"lower IrAl": {"Al": {"atoms": 10, "mean_bader_charge_e": 2.33}, "Ir": {"atoms": 10, "mean_bader_charge_e": -2.18}}, "upper IrAl": {"Ir": {"atoms": 10, "mean_bader_charge_e": -2.18}, "Al": {"atoms": 10, "mean_bader_charge_e": 2.33}}}, "net_bader_charge_e_per_nm2": {"Cl": -4.9}}, "notes": ["From the bottom up, the repeat's layers of atoms around the Cl are 5 Al + 5 Ir / 5 Cl / 5 Al + 5 Ir, with 2.4 and 2.3 Å between their mean heights. One plane there is crossed by no bond of under 2.98 Å between the leads' atoms.", "A small or negative work, as in RPBE, is unsure, since these methods have no long-range dispersion and only r²SCAN relaxed the gap. A negative one can mean that the rearranged halves lie lower, or that the faces repel at that gap in that method."], "structure": {"about": "The relaxed slab. Its first 20 atoms and its next 20 are perfect crystal, which the lower and the upper lead continue.", "cell_A": [[7.3328, 0.0, 0.0], [2.4443, 8.6418, 0.0], [0.0, 0.0, 37.0]], "atoms_A": [["Al", 7.333, 2.593, 8.617], ["Al", 2.444, 6.049, 8.617], ["Al", 2.444, 0.864, 8.617], ["Al", 4.889, 4.321, 8.617], ["Al", 7.333, 7.778, 8.617], ["Ir", 4.889, 1.728, 8.617], ["Ir", 7.333, 5.185, 8.617], ["Ir", 0.0, 0.0, 8.617], ["Ir", 2.444, 3.457, 8.617], ["Ir", 4.889, 6.913, 8.617], ["Al", 6.111, 0.864, 6.5], ["Al", 1.222, 4.321, 6.5], ["Al", 3.666, 7.778, 6.5], ["Al", 3.666, 2.593, 6.5], ["Al", 6.111, 6.049, 6.5], ["Ir", 3.666, 0.0, 6.5], ["Ir", 6.111, 3.457, 6.5], ["Ir", 8.555, 6.913, 6.5], ["Ir", 1.222, 1.728, 6.5], ["Ir", 3.666, 5.185, 6.5], ["Ir", 6.871, 4.526, 25.985], ["Ir", 9.315, 7.982, 25.985], ["Ir", 1.983, 2.797, 25.985], ["Ir", 4.427, 6.254, 25.985], ["Ir", 4.427, 1.069, 25.985], ["Al", 1.983, 5.39, 25.985], ["Al", 1.983, 0.205, 25.985], ["Al", 4.427, 3.661, 25.985], ["Al", 6.871, 7.118, 25.985], ["Al", 6.871, 1.933, 25.985], ["Ir", 8.093, 6.254, 28.102], ["Ir", 0.761, 1.069, 28.102], ["Ir", 3.205, 4.526, 28.102], ["Ir", 5.649, 7.982, 28.102], ["Ir", 5.649, 2.797, 28.102], ["Al", 3.205, 7.118, 28.102], ["Al", 3.205, 1.933, 28.102], ["Al", 5.649, 5.39, 28.102], ["Al", 5.649, 0.205, 28.102], ["Al", 8.093, 3.661, 28.102], ["Al", 3.687, 7.8, 14.994], ["Al", 3.682, 2.615, 14.988], ["Al", 6.142, 6.075, 15.018], ["Al", 6.13, 0.901, 15.021], ["Al", 1.237, 4.361, 15.004], ["Ir", 8.571, 6.95, 14.914], ["Ir", 1.22, 1.731, 14.897], ["Ir", 3.677, 5.178, 14.917], ["Ir", 3.721, 0.08, 14.861], ["Ir", 6.178, 3.548, 14.894], ["Al", 2.45, 6.054, 12.889], ["Al", 2.444, 0.871, 12.868], ["Al", 4.891, 4.325, 12.88], ["Al", 7.34, 7.779, 12.871], ["Al", 7.335, 2.598, 12.878], ["Ir", 7.338, 5.193, 12.803], ["Ir", 0.006, 0.007, 12.8], ["Ir", 2.447, 3.467, 12.801], ["Ir", 4.888, 6.911, 12.815], ["Ir", 4.893, 1.731, 12.804], ["Al", 1.226, 4.325, 10.713], ["Al", 3.67, 7.778, 10.717], ["Al", 3.671, 2.596, 10.715], ["Al", 6.11, 6.055, 10.715], ["Al", 6.112, 0.869, 10.714], ["Ir", 6.114, 3.462, 10.734], ["Ir", 8.557, 6.915, 10.737], ["Ir", 1.224, 1.731, 10.733], ["Ir", 3.668, 5.188, 10.73], ["Ir", 3.667, 0.001, 10.728], ["Ir", 5.626, 7.961, 19.698], ["Ir", 5.628, 2.747, 19.708], ["Ir", 8.016, 6.15, 19.703], ["Ir", 0.697, 0.983, 19.737], ["Ir", 3.147, 4.438, 19.739], ["Al", 5.617, 0.154, 19.582], ["Al", 8.055, 3.619, 19.542], ["Al", 3.173, 7.078, 19.614], ["Al", 3.171, 1.889, 19.61], ["Al", 5.623, 5.33, 19.558], ["Ir", 4.42, 1.052, 21.804], ["Ir", 6.862, 4.515, 21.796], ["Ir", 9.306, 7.974, 21.791], ["Ir", 1.979, 2.796, 21.8], ["Ir", 4.424, 6.245, 21.789], ["Al", 6.869, 1.928, 21.735], ["Al", 1.971, 5.383, 21.73], ["Al", 1.979, 0.197, 21.733], ["Al", 4.426, 3.65, 21.733], ["Al", 6.862, 7.107, 21.718], ["Ir", 5.646, 2.793, 23.869], ["Ir", 8.089, 6.249, 23.867], ["Ir", 0.757, 1.063, 23.873], ["Ir", 3.203, 4.524, 23.876], ["Ir", 5.646, 7.976, 23.873], ["Al", 8.09, 3.654, 23.885], ["Al", 3.202, 7.111, 23.881], ["Al", 3.198, 1.929, 23.885], ["Al", 5.644, 5.385, 23.883], ["Al", 5.646, 0.197, 23.888], ["Cl", 1.432, 2.064, 17.465], ["Cl", 5.463, 2.404, 17.122], ["Cl", 5.485, 7.844, 17.122], ["Cl", 3.887, 5.193, 17.472], ["Cl", 8.71, 7.278, 17.486]]}, "run_times": ["r²SCAN relaxation of a bulk crystal, in our DFT code (2 atoms): 9 s on 16 vCPUs (AMD EPYC).", "r²SCAN relaxation of the bulk crystals on their common plane lattice, in our DFT code (2 atoms): 13 s on 16 vCPUs (Intel Xeon).", "search for the stack's forms with the learned potentials PET-MAD-XS and PET-MAD, 4 runs (105 atoms): 1,113 to 1,262 s each on 16 vCPUs (AMD EPYC, Intel Xeon).", "r²SCAN relaxation of the stack, in our DFT code, 12 runs (105 to 111 atoms): 391 to 2,458 s each on 16 vCPUs (AMD EPYC, Intel Xeon).", "r²SCAN single point of a strained bulk crystal, in our DFT code (2 atoms): 19 s on 16 vCPUs (AMD EPYC).", "r²SCAN single point, in our DFT code, 4 runs (51 to 107 atoms): 550 to 3,392 s each on 16 vCPUs (AMD EPYC, Intel Xeon).", "r²SCAN single point, in our DFT code (111 atoms): 1,057 s on 32 vCPUs (Intel Xeon).", "search for the weakest cut with the learned potentials PET-MAD-XS and PET-MAD, 2 runs (105 atoms): 150 to 308 s each on 16 vCPUs (AMD EPYC, Intel Xeon).", "r²SCAN relaxation of one of the parted halves, in our DFT code, 10 runs (51 to 54 atoms): 12 to 15 s each on one H100.", "r²SCAN relaxation of one of the parted halves, in our DFT code, 6 runs (51 to 54 atoms): 86 to 228 s each on 16 vCPUs (AMD EPYC, Intel Xeon).", "PBEsol relaxation of a bulk crystal, in our DFT code (2 atoms): 21 s on 16 vCPUs (Intel Xeon).", "PBEsol single point, in our DFT code, 3 runs (51 to 105 atoms): 218 to 637 s each on 16 vCPUs (AMD EPYC, Intel Xeon).", "RPBE relaxation of a bulk crystal, in our DFT code (2 atoms): 15 s on 16 vCPUs (AMD EPYC).", "RPBE single point, in our DFT code, 3 runs (51 to 105 atoms): 186 to 598 s each on 16 vCPUs (AMD EPYC, Intel Xeon).", "r²SCAN transmission in our DFT code, 2 runs (205 to 211 atoms): 2,784 to 3,239 s each on 32 vCPUs (Intel Xeon).", "PBEsol transmission in our DFT code (205 atoms): 1,222 s on 32 vCPUs (Intel Xeon).", "LAK transmission in our DFT code (205 atoms): 1,020 s on 32 vCPUs (AMD EPYC).", "PBEsol+SOC transmission in our DFT code (205 atoms): 302 s on one H100.", "r²SCAN transmission in our DFT code, 2 runs (207 to 211 atoms): 94 to 576 s each on one H100."]}